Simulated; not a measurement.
{"formula": "Fe5O2F8", "space_group": "P2_1", "property": "band gap", "method": {"name": "HSE06, without phonons or spin–orbit coupling", "program": "dft", "known_error": "In our tests on 44 magnetic insulators of 3d metals, HSE06 missed the measured gap, mostly an edge of absorption, by 0.7 eV on average, and was usually too wide."}, "notes": ["Coordinates of k are in the reciprocal axes of the conventional cell.", "The remaining notes are on the crystal's structure and ground state.", "r²SCAN+U can choose the wrong magnetic order, or give one to a crystal that really has none."], "structure": {"cell": {"a": 7.902, "b": 4.706, "c": 9.896, "beta": 107.33}, "sites": [["Fe", "2a", 0.0394, 0, 0.163], ["Fe", "2a", 0.156, 0.4341, 0.4472], ["Fe", "2a", 0.251, 0.9388, 0.755], ["Fe", "2a", 0.3364, 0.474, 0.0404], ["Fe", "2a", 0.4309, 0.9642, 0.3477], ["O", "2a", 0.1848, 0.6695, 0.8614], ["O", "2a", 0.1951, 0.163, 0.3184], ["F", "2a", 0.0299, 0.1708, 0.7283], ["F", "2a", 0.0941, 0.246, 0.0133], ["F", "2a", 0.1109, 0.7663, 0.5691], ["F", "2a", 0.2631, 0.7557, 0.1617], ["F", "2a", 0.32, 0.2493, 0.6412], ["F", "2a", 0.3967, 0.6482, 0.4715], ["F", "2a", 0.4056, 0.1583, 0.9264], ["F", "2a", 0.4894, 0.7681, 0.7738]], "relaxed_in": "r²SCAN+U (U = 2.5 eV on Fe)", "starting_structure": "a calculated one from the Materials Project"}, "values": {"band_gap_eV": 1.35, "gap_type": "indirect, but nearly direct", "valence_top_at": "zone-boundary point k = (0, 0.5, 0.5)", "conduction_bottom_at": "zone-boundary point k = (0, 0, 0.5)", "least_direct_gap_eV": 1.37, "least_direct_gap_at": "zone-boundary point k = (0.5, 0, −0.5)", "sizes_of_the_largest_moments_within_atomic_spheres_μB": {"Fe": 3.9, "O": 0.2}}, "ground_state": {"method": "r²SCAN+U", "program": "dft", "energy_above_hull_meV_per_atom": 37, "band_gap_eV": 0.79, "magnetic_order": "antiferromagnetic"}, "run_times": {"this_property": ["HSE06 single point with band energies (30 atoms, 30 k-points, bands at 7 k-points, spin-polarised): 4.5 min on 16 vCPUs (AMD EPYC)."]}}